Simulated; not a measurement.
{"material": "Ni₁₃Ga₉ with Sn on 4 of 9 Ga sites", "family": "alloyed compounds of solder joints and wire bonds", "design": {"compound": "Ni13Ga9", "pad_additive": "none", "pad_percent": 30, "solder_additive": "Sn", "solder_percent": 40}, "formula": "Ni13Ga5Sn4", "started_from": "a measured structure of the plain compound (Ellner et al., Journal of the Less-Common Metals 19, 245, 1969; Crystallography Open Database 1523547)", "space_group_of_that_start": "C2/m", "method": "r²SCAN, at 0 K, with the cell and atoms relaxed and without spin–orbit coupling", "check_against_measurements": {"summary": "For plain compounds the change of volume passed its check against diffraction, where differences between two missed by 1.6 percentage points (root mean square, 106 crystals), or 2.1 for those of Fe and Co (19). So did an additive's effect on it in alloys without Fe or Co, missing by 0.8 in 10 series. The heat was compared with calorimetry on 52 crystals, and on 11 additions, whose effects it missed by 3.7 kJ for each mole of atoms, against a bar of 2.5, and the energy above rivals is unchecked.", "properties": {"change of volume": {"bar": "missed, with an error in an additive's effect of 1.01 percentage points in alloys with Fe or Co, the only ones that missed, against a bar of 1 and 1.7 for predicting no change", "least_change_taken_as_resolved": "2.2 percentage points"}, "heat of reaction": {"bar": "missed, with an error in a change of 11 kJ for each mole of atoms, against a bar of 8 and 27 for predicting no change", "least_change_taken_as_resolved": "11.1 kJ/mol of atoms"}}}, "warnings": "The compound is in the lowest of the ordered structures that were tried, which isn't always the one that is known, and it may form only when hot or under pressure. Most measured compounds of Cu, Ni, Fe and Co give out more heat than is calculated, so a positive heat needn't mean that one doesn't form. The rivals are the elements and a list of binary compounds, calculated in the same way, with no solid solutions or ternary compounds. Phonons aren't tested.", "volume_change_on_forming_from_the_solid_elements_percent": -16.05, "heat_of_formation_kJ_per_mole_of_atoms": -28.82, "energy_above_its_rivals_kJ_per_mole_of_atoms": 2.76, "rivals_lowest_mixture_by_shares_of_the_atoms": {"Ni13Ga9": 0.556, "Ni3Sn2": 0.404, "NiSn": 0.04}, "largest_move_of_an_atom_on_relaxing_angstrom": 0.35, "largest_strain_of_the_cells_shape_percent": 1.1, "passes_the_test_of_stability": true, "test_of_stability": "On relaxing, no atom moves by over 0.6 Å and the cell's shape strains by at most 12%. The crystal also lies at most 5 kJ for each mole of atoms above its rivals, or, if the compound without additives already lies above its own rivals, at most 5 kJ more than that.", "volume_cubic_angstrom_per_atom": 13.086, "density_g_per_cm3": 9.15, "structure_before_relaxing": {"cell_angstrom": [[6.4712, 0.0, 0.0], [-1.4643, 6.3033, 0.0], [-2.5496, -3.115, 7.0471]], "symbols": ["Ni", "Ni", "Ni", "Ni", "Ni", "Ni", "Ni", "Ni", "Ni", "Ni", "Ni", "Ni", "Ni", "Ga", "Ga", "Ga", "Ga", "Sn", "Sn", "Ga", "Sn", "Sn"], "fractional_positions": [[0.0, 0.0, 0.0], [0.5, 0.5, 0.5], [0.0, 0.0, 0.5], [0.252, 0.752, 0.5], [0.748, 0.248, 0.5], [0.242, 0.752, 0.994], [0.758, 0.248, 0.006], [0.78, 0.555, 0.335], [0.22, 0.445, 0.665], [0.787, 0.556, 0.845], [0.213, 0.444, 0.155], [0.711, 0.942, 0.155], [0.289, 0.058, 0.845], [0.5, 0.5, 0.0], [0.568, 0.828, 0.396], [0.432, 0.172, 0.604], [0.963, 0.701, 0.664], [0.037, 0.299, 0.336], [0.998, 0.73, 0.182], [0.002, 0.27, 0.818], [0.548, 0.816, 0.818], [0.452, 0.184, 0.182]]}, "structure_after_relaxing": {"cell_angstrom": [[6.4438, -0.0429, 0.0121], [-1.4999, 6.2895, -0.0177], [-2.5045, -3.103, 7.1177]], "symbols": ["Ni", "Ni", "Ni", "Ni", "Ni", "Ni", "Ni", "Ni", "Ni", "Ni", "Ni", "Ni", "Ni", "Ga", "Ga", "Ga", "Ga", "Sn", "Sn", "Ga", "Sn", "Sn"], "fractional_positions": [[0.00078, 0.00397, -0.00659], [0.50053, 0.49954, 0.50342], [-0.00168, 0.0021, 0.50855], [0.24108, 0.74954, 0.50468], [0.7582, 0.25845, 0.51194], [0.23935, 0.72848, 0.96486], [0.75852, 0.27351, 0.01179], [0.76132, 0.56506, 0.32406], [0.22321, 0.43715, 0.6768], [0.77689, 0.53193, 0.82448], [0.25246, 0.47266, 0.16196], [0.69086, 0.9074, 0.17721], [0.28581, 0.06919, 0.82768], [0.4972, 0.49059, -0.01188], [0.57117, 0.83543, 0.41482], [0.43892, 0.1759, 0.61486], [0.95748, 0.70686, 0.66133], [0.03242, 0.29288, 0.32705], [1.02167, 0.74462, 0.18419], [-0.01302, 0.25692, 0.81556], [0.56026, 0.8319, 0.81622], [0.44658, 0.16592, 0.18702]]}, "additives_sites": "One ordered arrangement, the lowest that the learned potential PET-MAD found on relaxing candidates. It also gave the starting volume.", "unused_percentage": "Where the design's additive is \"none\", nothing is added, and the percentage beside it has no effect.", "run_times": ["search of arrangements with the learned potential PET-MAD (22 atoms): 64 s on 16 vCPUs (AMD EPYC).", "r²SCAN relaxation of the cell, 2 runs (22 atoms): 854 to 1,145 s each on 16 vCPUs (AMD EPYC).", "r²SCAN bands in the DFT code (22 atoms): 465 s on 16 vCPUs (Intel Xeon)."]}